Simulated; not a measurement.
{"formula": "MgHfZr", "space_group": "P4/nmm", "property": "electric field gradients and quadrupole couplings", "method": {"name": "r²SCAN", "program": "dft", "known_error": "In our tests on 74 crystals, 83 quadrupole couplings of various elements lay typically 10% from the measured ones, and within 25% four times in five, though small ones can be far off."}, "notes": ["The gradients are for atoms at rest. Vzz is the tensor's principal value of largest size. A coupling is the size of eQVzz/h, for the isotope's tabulated quadrupole moment Q (Stone, IAEA, INDC(NDS)-0833, 2021).", "Spin–orbit coupling is left out, which can move the gradients at and beside Hf. In our tests it moved some heavy elements' by next to nothing, and Bi's in Bi₂Se₃ by over half."], "caution": "Some of these results are doubtful; see the notes after them.", "structure": {"origin_choice": 2, "cell": {"a": 3.171, "c": 13.486}, "sites": [["Mg", "2c", 0.25, 0.25, 0.0808], ["Hf", "2c", 0.25, 0.25, 0.4184], ["Zr", "2c", 0.25, 0.25, 0.7472]], "relaxed_in": "r²SCAN", "starting_structure": "a calculated one from the Alexandria database"}, "values": {"sites": {"Mg": {"Vzz_1e21_V_per_m2": -0.17, "asymmetry": 0.0, "Vzz_axis": "along c", "isotope": "25Mg", "quadrupole_coupling_size_MHz": 0.802, "highest_NQR_line_MHz": 0.241}, "Hf": {"Vzz_1e21_V_per_m2": 0.58, "asymmetry": 0.0, "isotope": "177Hf", "quadrupole_coupling_size_MHz": 47.0, "highest_NQR_line_MHz": 10.1}, "Zr": {"Vzz_1e21_V_per_m2": 2.07, "asymmetry": 0.0, "isotope": "91Zr", "quadrupole_coupling_size_MHz": 8.8, "highest_NQR_line_MHz": 2.64}}}, "ground_state": {"method": "r²SCAN", "program": "dft", "energy_above_hull_meV_per_atom": 22, "magnetic_order": "none"}, "notes_on_the_results": {"notes": ["At Hf and Zr, a coarser mesh of k-points may change the gradient by up to a quarter, or by 0.04 × 10²¹ V/m² where it is small."]}, "run_times": {"this_property": ["r²SCAN single point with electric field gradients (6 atoms, 2,888 k-points): 11 s on 16 vCPUs (AMD EPYC).", "r²SCAN single point with electric field gradients (6 atoms, 1,350 k-points): 27 s on 4 vCPUs (AMD EPYC).", "Together these used 4.7 vCPU-minutes."]}}